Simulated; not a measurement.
{"formula": "GaAlAs2", "space_group": "P-4m2", "property": "a dopant's or impurity's charge states, levels and formation energy", "of": {"defect": "Hf on Al's site"}, "series": ["Guests on Al's site in GaAlAs2 (P-4m2)", "Hf on Al's site in different crystals"], "results": {"r²SCAN": {"method": {"name": "r²SCAN supercell at one k-point, searched from several starting structures in PBEsol, corrected for its size, and set against HSE06's band edges, with the energies of the states that are stable or nearly so from a larger supercell of 96 atoms at four k-points", "program": "VASP 6.6.1 for the supercells and the alignment of the band edges, and our DFT code for the host's permittivities, gap in HSE06 and competing phases, with our own scripts for the search, the relaxations and the size correction", "known_error": "As it's run here, against 33 measured levels of 4d and 5d metals on a site (21 in Si or Ge), this method was 0.18 eV off on average, or 14% of the gap (35% at worst), and mostly too high, where guessing mid-gap is 26% off. Any that it didn't find in the gap (5) count as at its edge. That passed our mark. As it's run here, 16 levels of single donors were 0.12 eV from measured ones on average, or 39% of their mean depth. It gave no value for 4 more, which may be the harder ones. The tests of the method as it's run here weren't blind: the calculation, and our rules for which values count, were refined after results on those cases had been seen, though nothing was fitted to them. With earlier builds and no larger supercell, a blind test missed our pass mark on 20 donors, whose depths were 0.15 eV from measured ones on average (75% of the mean depth). Formation energies were checked only for 8 interstitial 3d metals in Si, and were 0.43 eV (16%) from measured ones on average, and mostly too low.", "formation_energies": "They are VASP's, all raised by 0.01 eV, which is our DFT code's difference from it on single points at a charge of +1, each with its own elements. That is because VASP's PAW files here are lighter."}, "values": {"host_band_gap_in_HSE06_eV": 1.85, "stable_charges": [1, 0], "transition_levels": [{"charges": "+1/0", "above_valence_band_eV": 1.44, "below_conduction_band_eV": 0.4}], "formation_energy_with_fermi_level_at_valence_band_top_eV": {"+1": 1.04, "0": 2.48, "-1": 4.49, "-2": 6.97}, "formation_energy_with_fermi_level_in_mid_gap_eV": 1.96, "growth_for_these_energies": {"favours_the_defect": "most", "chemical_potentials_from_elements_at_0_K_eV": {"Hf": -2.08, "Al": -1.03}, "in_equilibrium_with": ["solid AlAs from the Materials Project", "solid HfAs from the Materials Project"]}, "unpaired_electrons": {"+1": 0, "0": 1}, "capture_of_a_carrier": {"check_of_the_relaxation_energy": {"method": "r²SCAN in VASP, on its own structures, corrected for each cell's size", "in_the_first_supercell_at_one_k_point_eV": 0.09, "in_96_atoms_with_four_k_points_eV": 0.09}, "charge_before": 0, "captures": "hole", "zero_phonon_line_eV": 1.44, "relaxation_energy_eV": 0.09, "mean_phonon_energy_meV": null, "huang_rhys_factor": null, "classical_barrier_to_nonradiative_capture_eV": null, "emission_peak_if_radiative_eV": 1.36, "emission_width_at_300_K_eV": 0.16}}, "bader_charges": {"method": "Bader's partition of r²SCAN's density in our DFT code, on VASP's structures and spins, in units of e. They are usually much smaller than formal charges.", "by_the_cell's_charge": {"+1": {"guest": 1.84, "atom_that_it_replaces": 2.11, "nearest_neighbours": [{"element": "As", "count": 4, "mean_charge": -1.31, "in_the_perfect_crystal": -1.45}]}, "0": {"guest": 1.67, "atom_that_it_replaces": 2.11, "nearest_neighbours": [{"element": "As", "count": 4, "mean_charge": -1.32, "in_the_perfect_crystal": -1.45}]}}}, "second_code": {"method": "Our DFT code repeated the stable states in r²SCAN as single points on VASP's structures and spins, with its own PAW files and its own energies of the elements. It then searched each for a lower electronic state, with the spin free and the atoms held. The structures, the band edges, any change in a larger supercell and any hydrogen-like estimate are taken from the first calculation, so those aren't checked.", "levels_above_valence_band": {"(+1/0)": {"VASP_eV": 1.44, "dft_eV": 1.44, "difference_as_percent_of_the_gap": -0.2}}, "formation_energy_from_the_elements_in_mid_gap": {"VASP_eV": 0.9, "dft_eV": 0.91, "difference_as_percent": 1.4}, "search_by_charge": {"+1": "It found no state more than 0.05 eV lower.", "0": "It found no state more than 0.05 eV lower."}}, "g0w0": {"method": "Our DFT code ran G₀W₀ from r²SCAN, without spin–orbit coupling, on the host's own cell, with a k-mesh of 4×4×3, and on the defect's closed shells, with the supercell's 48 sites and one k-point. A closed shell's quasiparticle gives the level with the atoms held, and our own code corrects that for the cell's size, taking its charge as a point. VASP's energy of the relaxation that follows is added where an electron leaves, and subtracted where one arrives. A level that takes several electrons at once is the mean of its steps. These levels weren't converged in the cell's size or checked against measurements, and a d or f level can depend strongly on the functional from which G₀W₀ starts.", "host's_gap_eV": 2.04, "levels": {"(+1/0)": {"r²SCAN's_level_as_percent_of_HSE06's_gap": 78, "G₀W₀'s_level_above_its_valence_band_eV": 1.61, "as_percent_of_its_gap": 79, "steps": [{"from_charge": 1, "to_charge": 0, "G₀W₀'s_level_with_the_atoms_held_eV": 1.68, "r²SCAN's_relaxation_energy_eV": 0.08, "change_in_a_larger_supercell_eV": 0.01}]}}}}, "HSE06": {"method": {"name": "HSE06 supercell at one k-point, with the atoms relaxed from where r²SCAN left them after a search in PBEsol, and corrected for its size, with r²SCAN's changes of energy in a larger supercell of 96 atoms at four k-points", "program": "Our DFT code, after the semilocal runs in VASP 6.6.1, with our own scripts for the search, the relaxations and the size correction", "known_error": "As it's run here, against 33 measured levels of 4d and 5d metals on a site (21 in Si or Ge), this method was 0.12 eV off on average, or 10% of the gap (32% at worst), and mostly too high, where guessing mid-gap is 26% off. Any that it didn't find in the gap (6) count as at its edge. That passed our mark. As it's run here, 19 levels of single donors were 0.10 eV from measured ones on average, or 32% of their mean depth. It gave no value for 1 more, which may be the harder ones. The tests of the method as it's run here weren't blind: the calculation, and our rules for which values count, were refined after results on those cases had been seen, though nothing was fitted to them. With an earlier build of VASP, no larger supercell and the atoms held, a blind test missed our pass mark on 20 donors, whose depths were 0.13 eV from measured ones on average (59% of the mean depth)."}, "values": {"host_band_gap_eV": 1.85, "stable_charges": [1, 0], "transition_levels": [{"charges": "+1/0", "above_valence_band_eV": 1.45, "below_conduction_band_eV": 0.4}], "capture_of_a_carrier": {"check_of_the_relaxation_energy": {"method": "r²SCAN in VASP, on its own structures, corrected for each cell's size", "in_the_first_supercell_at_one_k_point_eV": 0.09, "in_96_atoms_with_four_k_points_eV": 0.09}, "charge_before": 0, "captures": "hole", "zero_phonon_line_eV": 1.45, "relaxation_energy_eV": 0.09, "mean_phonon_energy_meV": null, "huang_rhys_factor": null, "classical_barrier_to_nonradiative_capture_eV": null, "emission_peak_if_radiative_eV": 1.36, "emission_width_at_300_K_eV": 0.16}}, "second_code": {"method": "For a random sample, VASP repeated this study in HSE06 with its own PAW files, from the same structures of r²SCAN's, which it relaxed. It shares the host's gap, the step from the supercell's k-point to the valence-band top, the permittivity and r²SCAN's changes in a larger supercell. It tried only the spins that r²SCAN had, and made no search for a lower state.", "levels_above_valence_band": {"(+1/0)": {"dft_eV": 1.45, "VASP_eV": 1.45, "difference_as_percent_of_the_gap": 0.1}}, "formation_energy_from_the_elements_in_mid_gap": {"dft_eV": 1.02, "VASP_eV": 0.98, "difference_as_percent": -4.3}}}, "DD-RSH-CAM": {"method": {"name": "DD-RSH-CAM supercell at one k-point, with the atoms relaxed from where r²SCAN left them after a search in PBEsol, and corrected for its size, with r²SCAN's changes of energy in a larger supercell of 96 atoms at four k-points", "program": "Our DFT code, after the semilocal runs in VASP 6.6.1, with our own scripts for the search, the relaxations and the size correction", "known_error": "As it's run here, against 31 measured levels of 4d and 5d metals on a site (21 in Si or Ge), this method was 0.17 eV off on average, or 13% of the gap (32% at worst), and mostly too high, where guessing mid-gap is 25% off. Any that it didn't find in the gap (6) count as at its edge. That passed our mark. It gave no value for 2 more. As it's run here, 20 levels of single donors were 0.15 eV from measured ones on average, or 50% of their mean depth, and mostly too deep. The tests of the method as it's run here weren't blind: the calculation, and our rules for which values count, were refined after results on those cases had been seen, though nothing was fitted to them. With an earlier build of VASP, no larger supercell and the atoms held, a blind test missed our pass mark on 17 donors, whose depths were 0.19 eV from measured ones on average (79% of the mean depth)."}, "values": {"host_band_gap_eV": 2.01, "stable_charges": [1, 0], "transition_levels": [{"charges": "+1/0", "above_valence_band_eV": 1.5, "below_conduction_band_eV": 0.51}], "capture_of_a_carrier": {"check_of_the_relaxation_energy": {"method": "r²SCAN in VASP, on its own structures, corrected for each cell's size", "in_the_first_supercell_at_one_k_point_eV": 0.09, "in_96_atoms_with_four_k_points_eV": 0.09}, "charge_before": 0, "captures": "hole", "zero_phonon_line_eV": 1.5, "relaxation_energy_eV": 0.09, "mean_phonon_energy_meV": null, "huang_rhys_factor": null, "classical_barrier_to_nonradiative_capture_eV": null, "emission_peak_if_radiative_eV": 1.41, "emission_width_at_300_K_eV": 0.16}}, "second_code": {"method": "For a random sample, VASP repeated this study in DD-RSH-CAM with its own PAW files, from the same structures of r²SCAN's, which it relaxed. It shares the host's gap, the step from the supercell's k-point to the valence-band top, the permittivity and r²SCAN's changes in a larger supercell. It tried only the spins that r²SCAN had, and made no search for a lower state."}}}, "agreement": "The functionals r²SCAN, HSE06 and DD-RSH-CAM agree that this defect can turn positive (a donor level), and that it is stable at a charge of +1 and 0. A level counts here however deep it is, and needn't dope the crystal. The one level that can be compared is (+1/0): r²SCAN, HSE06 and DD-RSH-CAM put it 78%, 78% and 75% of the way up their gaps, and differ by 3% of the gap. These results aren't independent: the hybrids start from r²SCAN's structures and spins, or from each other's, and try no other charge, and r²SCAN takes HSE06's band edges.", "formation_energy_from_the_elements_in_mid_gap": {"about": "The guest comes from its element at 0 K, and any atom that it replaces returns to its own, so no compound limits their chemical potentials. The Fermi level is in the middle of HSE06's gap, and each method has its own lowest charge there. The elements have r²SCAN's structures and magnetic orders in each method, but for weak moments and moves worth under 0.05 eV, and any change that r²SCAN found in a larger supercell is added in each. Unless it's noted otherwise, the r²SCAN and rev-vdW-DF2 values are VASP's, shifted by our DFT code's difference from it on single points in r²SCAN. The HSE06 value comes from the same code and supercells as its levels, with no dispersion forces. The rev-vdW-DF2 value comes from single points in VASP on r²SCAN's structures and spins, at each charge within 0.5 eV of the lowest in r²SCAN. HSE06's and rev-vdW-DF2's formation energies haven't been checked against measurements. HSE06's value rests on elemental Hf, and a hybrid is poorly suited to a metal with partly filled d bands.", "r²SCAN": {"program": "VASP, shifted towards our DFT code", "charge": 1, "energy_eV": 0.91}, "HSE06": {"program": "our DFT code", "charge": 1, "energy_eV": 1.02, "by_charge_with_fermi_level_at_valence_band_top_eV": {"+1": 0.1, "0": 1.55}}, "rev-vdW-DF2": {"program": "VASP, shifted towards our DFT code", "charge": 1, "energy_eV": 1.18}, "agreement": {"on_the_sign": "they agree", "spread_eV": 0.27, "spread_as_percent_of_the_mean_size": 26}}, "explaining_quantities": {"about": "These are for the first supercell, and the charges that came out stable, except those whose energy is only an estimate. Each functional relaxes from the last one's structure, and stops once it's predicted to gain under 8 meV more (16 in r²SCAN, after its first step), so distances may be a few hundredths of an Å off its own minimum, or still the last one's. One k-point can split bonds that should be equal, by as much as 6% for a soft centre in a narrow gap, and so a splitting of that size doesn't show a real distortion. A guest's move off its site may be false too. Orbitals are Kohn–Sham ones at the supercell's one k-point, which misses the band edges, and count from that functional's own valence-band top with no correction for the cell's charge, so they aren't transition levels. The nearest atoms needn't all be bonded.", "host_band_edges_on_r²SCAN's_structure_with_the_mean_potentials_aligned": {"r²SCAN": {"valence_band_top_eV": 0.0, "conduction_band_bottom_eV": 1.45}, "HSE06": {"valence_band_top_eV": -0.2, "conduction_band_bottom_eV": 1.65}}, "host_static_permittivity_in_r²SCAN_principal_values": [11.8, 11.8, 11.8], "r²SCAN": {"moments_and_shares": "within VASP's atomic spheres", "nearest_atoms_of_the_replaced_atom_Å": {"As": [2.45, 2.45, 2.46, 2.45]}, "by_charge": {"+1": {"no_atom_moved_in_this_functional": true, "nearest_atoms_Å": {"As": [2.56, 2.56, 2.56, 2.56]}, "guest_off_its_site_Å": 0.03, "largest_move_of_a_host_atom_Å": 0.13, "the_cell's_moment_μB": 0, "highest_filled_orbital": {"eV": -0.29, "percent_on_the_guest": 4}, "lowest_empty_orbital": {"eV": 1.43, "percent_on_the_guest": 58}}, "0": {"nearest_atoms_Å": {"As": [2.57, 2.58, 2.58, 2.59]}, "guest_off_its_site_Å": 0.05, "largest_move_of_a_host_atom_Å": 0.15, "the_cell's_moment_μB": 1, "moment_on_the_guest_μB": 0.43, "highest_filled_orbital": {"eV": 1.32, "percent_on_the_guest": 60}, "lowest_empty_orbital": {"eV": 1.73, "percent_on_the_guest": 54}}}}, "HSE06": {"moments_and_shares": "Hirshfeld's and Voronoi's, in our DFT code", "nearest_atoms_of_the_replaced_atom_Å": {"As": [2.45, 2.45, 2.46, 2.45]}, "by_charge": {"+1": {"nearest_atoms_Å": {"As": [2.59, 2.59, 2.59, 2.59]}, "guest_off_its_site_Å": 0.02, "largest_move_of_a_host_atom_Å": 0.16, "the_cell's_moment_μB": 0, "highest_filled_orbital": {"eV": -0.32, "percent_on_the_guest": 2}, "lowest_empty_orbital": {"eV": 1.85, "percent_on_the_guest": 39}}, "0": {"no_atom_moved_in_this_functional": true, "nearest_atoms_Å": {"As": [2.57, 2.58, 2.58, 2.59]}, "guest_off_its_site_Å": 0.05, "largest_move_of_a_host_atom_Å": 0.15, "the_cell's_moment_μB": 1, "moment_on_the_guest_μB": 0.54, "highest_filled_orbital": {"eV": 1.32, "percent_on_the_guest": 45}, "lowest_empty_orbital": {"eV": 2.17, "percent_on_the_guest": 27}}}}, "DD-RSH-CAM": {"moments_and_shares": "Hirshfeld's and Voronoi's, in our DFT code", "nearest_atoms_of_the_replaced_atom_Å": {"As": [2.45, 2.45, 2.45, 2.45]}, "by_charge": {"+1": {"nearest_atoms_Å": {"As": [2.58, 2.58, 2.58, 2.58]}, "guest_off_its_site_Å": 0.02, "largest_move_of_a_host_atom_Å": 0.15, "the_cell's_moment_μB": 0, "highest_filled_orbital": {"eV": -0.32, "percent_on_the_guest": 2}, "lowest_empty_orbital": {"eV": 1.94, "percent_on_the_guest": 37}}, "0": {"nearest_atoms_Å": {"As": [2.59, 2.59, 2.59, 2.59]}, "guest_off_its_site_Å": 0.04, "largest_move_of_a_host_atom_Å": 0.17, "the_cell's_moment_μB": 1, "moment_on_the_guest_μB": 0.54, "highest_filled_orbital": {"eV": 1.32, "percent_on_the_guest": 44}, "lowest_empty_orbital": {"eV": 2.24, "percent_on_the_guest": 28}}}}}, "structure": {"host": {"relaxed_in": "r²SCAN", "relaxed_by": "our DFT code", "cell": {"a": 4.014, "c": 5.669}, "sites": [["Ga", "1a", 0, 0, 0], ["Al", "1c", 0.5, 0.5, 0.5], ["As", "2g", 0, 0.5, 0.2507]], "starting_structure": "an ordered model of a disordered alloy, made by putting other elements into a structure from the Materials Project or the Crystallography Open Database and relaxing it with the learned potential PET-OMat"}, "defect_in_r²SCAN": {"supercell_vectors_Å": [[-4.014, -8.028, -5.669], [4.014, -8.028, 5.669], [-8.028, 4.014, 5.669]], "the_16_nearest_atoms_from_the_guest_by_charge_Å": {"+1": [["As", 0.0, -2.1, 1.46], ["As", 0.01, 2.1, 1.46], ["As", 2.07, -0.01, -1.5], ["As", -2.08, -0.01, -1.5], ["Al", 4.03, -0.01, 0.0], ["Al", 0.01, 4.03, -0.05], ["Ga", -2.05, 2.01, 2.85], ["Ga", 2.05, -2.02, 2.84], ["Al", 0.02, -4.05, -0.05], ["Ga", 2.06, 2.02, 2.85], ["Al", -4.05, -0.02, -0.02], ["Ga", -2.06, -2.03, 2.85], ["Ga", -2.01, 2.04, -2.9], ["Ga", 2.02, 2.04, -2.91], ["Ga", 2.01, -2.06, -2.9], ["Ga", -2.02, -2.05, -2.91]], "0": [["As", 0.04, 2.1, 1.49], ["As", 0.04, -2.11, 1.48], ["As", -2.07, -0.02, -1.54], ["As", 2.1, -0.03, -1.51], ["Al", -4.0, -0.03, -0.04], ["Al", 0.05, 4.0, -0.04], ["Al", 0.05, -4.03, -0.03], ["Ga", -2.0, 2.02, 2.86], ["Al", 4.04, -0.01, -0.01], ["Ga", -2.0, -2.05, 2.86], ["Ga", -1.98, 2.02, -2.91], ["Ga", 2.08, 2.03, 2.85], ["Ga", -1.98, -2.06, -2.9], ["Ga", 2.08, -2.05, 2.85], ["Ga", 2.07, 2.0, -2.91], ["Ga", 2.07, -2.05, -2.9]]}}}, "notes": {"on all the methods": ["Charges from +1 to −3 were calculated, in a supercell of 48 atoms whose images lie 10.6 Å apart. There, at one mean-value k-point, away from Γ, VASP relaxed 35 defect structures with PBEsol, and then, with r²SCAN, the best at each charge that the defect held. A relaxation stops, often at its first step in the second functional, once it is predicted to gain under 4 meV more in the first or 8 meV in the second (16 after its first step), and that gain is counted. One that runs out of steps may have up to 50 meV left. The size correction (after Kumagai and Oba) uses a static permittivity of 11.8. Of the structures in PBEsol, 12 began from random distortions, at charges of +1, 0 and −1. Where PBEsol left other forms near the best there, the lowest few were relaxed in r²SCAN too. Last, one in PBEsol began from the best structure of a nearby charge. That stage found no clearly lower state that is counted.", "Only the nearest neighbours are listed, so longer bonds may be left out.", "Every value leaves out spin–orbit coupling, which in r²SCAN narrows the host's gap by 0.10 eV (7%). It is strong in the 5d shell of Hf, so any level or spin that involves that shell is less sure.", "The host was relaxed with its symmetry kept. On a coarser k-mesh that both codes took, VASP's gap with the supercell's PAW files differs from our DFT code's in HSE06 by −0.003 eV (−0.2%), and in DD-RSH-CAM by −0.003 eV (−0.2%).", "DD-RSH-CAM's share of exact exchange comes from the electronic permittivity in r²SCAN, and wasn't made self-consistent. Fitted to the screening in the random-phase approximation on r²SCAN's bands, its inverse range is 1.20 Å⁻¹.", "The search can still miss a lower structure. In 91 settled defects of a random sample, twelve further random starting structures at each charge that they held lowered the least energy at some Fermi level by over 0.1 eV in 11, in r²SCAN's first supercell. The median of those falls was 0.4 eV (17% of the gap), and the largest 1.9 eV. Counting unstable charges too, 27 of 424 states fell by over 0.1 eV. This record's values include no such further random structures.", "To scale any error here, 0.1 eV is 5.4% of this crystal's gap in HSE06. The tests and other runs of ours that the methods' notes cite mostly used earlier builds of the programs."], "on r²SCAN": ["Aligned by the mean electrostatic potential, HSE06's valence-band top lies 0.20 eV below r²SCAN's, and its conduction-band bottom 0.19 eV above r²SCAN's, whose gap is 1.45 eV with the supercell's settings. Unless it is said below, a deep level stays put while those edges move, so its depth changes by that edge's shift.", "With r²SCAN, VASP also relaxed the states that are stable or nearly so in a larger supercell, of 96 atoms whose images lie 13.9 Å apart, and corrected them likewise. That changed their energies by +0.06 eV at +1, +0.07 eV at 0 and +0.04 eV at 0 with the electron trapped. In that cell they and the perfect crystal were last relaxed with four k-points in place of one, which by itself changed their energies by up to 0.07 eV, except that a state with a trapped or a widely spread carrier kept one, and takes that change from a state without it. One more state was run in that cell, but at a charge of −1, a carrier that was held in the first cell didn't stay localised there by our test, which can be too strict, so its energy is less sure. The results include those changes, while the structures and the relaxation that follows a capture are the first cell's. Any other charge takes the change of the nearest one that was repeated without a trapped carrier. Counting from the valence-band top, the first cell alone gave (+1/0) at 1.43 eV.", "No negative state was found to be stable in the gap (though the crossing (0/−1) lies only 0.16 eV inside the conduction band).", "At a charge of +1, it has 4 As at 2.56 Å, where Al had 4 As at 2.45 Å. At a charge of 0, with one unpaired electron and 68% of the atoms' spin on one Hf, it has 4 As at 2.58 Å, where Al had 4 As at 2.45 Å.", "These energies put the crystal 4 meV per atom above its competing phases of other formulas, which is within the functional's error, so it is taken as level with them, which narrows the chemical potentials' range or fixes them.", "At a charge of 0 the defect can capture a hole from the valence-band top, which frees 1.44 eV. The atoms then move, by 1.2 amu^½ Å in mass-weighted distance, and give 0.09 eV to phonons, so the emission peaks at 1.36 eV. Of that relaxation, 0.04 eV is the correction for the cell's size, mostly for the ions' polarisation beyond it. The motion and its forces are only those within the cell. They relax too little within the cell for the phonons' energy to be told from noise, but by a classical estimate the band is 0.16 eV wide at half its height at 300 K. As it came, that energy is 28 meV, for a Huang–Rhys factor of 3.1, which is only for information. The two states' parabolas cross 5.3 eV up, which is the classical barrier to capture without light. Any error in HSE06's gap passes into these energies. This isn't the light of a transition within Hf's own d or f shells, which wasn't calculated. With so little relaxation the barrier can't be told from noise either. In our tests of an earlier version of this method in GaN, emission peaks were 0.15 to 0.9 eV too low, or 4 to 26% of its gap.", "Where Hf has a partly filled d or f shell, its levels are less sure, since r²SCAN misplaces such a shell.", "With the Fermi level at the valence-band top, the formation energy is 10.02 eV at a charge of −3. By these runs that charge is never stable, and in a larger cell the defect may not keep it.", "The chemical potentials rest on energies at 0 K in r²SCAN, by our DFT code, of the elements, the host and any competing phases, each relaxed within its symmetry and searched for lower magnetic states in small cells. Those phases were picked from lists of known and predicted crystals by earlier calculations and learned potentials' estimates, so one may have been missed. Unmeasured cells that seem to be only the host with a little of the guest weren't counted.", "The formation energy depends only on the difference between the two chemical potentials, and other pairs may give the same."], "on HSE06": ["Our DFT code then relaxed the perfect cell and six of the defect's structures in HSE06, on the same lattice. The perfect cell's atoms hardly moved. The valence-band top and the gap of 1.85 eV are HSE06's by our DFT code for the crystal's own cell, whose atoms were relaxed likewise, but on a k-mesh and with its symmetry kept. That hardly changed the gap.", "At each structure's end our DFT code searched for a lower electronic state, with the net spin free. The atoms were held in that search, so it can miss a state that is lower only once they have moved. For the states that count it found none more than 0.03 eV lower.", "With r²SCAN, VASP also relaxed the states that are stable or nearly so in a larger supercell, of 96 atoms whose images lie 13.9 Å apart, and corrected them likewise. That changed their energies by +0.06 eV at +1 and +0.07 eV at 0. In that cell they and the perfect crystal were last relaxed with four k-points in place of one, which by itself changed their energies by up to 0.07 eV, except that a state with a trapped or a widely spread carrier kept one, and takes that change from a state without it. One more state was run in that cell, but at a charge of −1, a carrier that was held in the first cell didn't stay localised there by our test, which can be too strict, so its energy is less sure. HSE06 wasn't run in that cell, and its energies at those charges are given the same changes. Any other charge takes the change of the nearest one that was repeated without a trapped carrier. Where its own electron is spread and not trapped, that state takes the change of the one without it.", "As the Fermi level rises through the gap, the defect's charge goes from +1 to 0. (+1/0) lies 1.45 eV above the valence-band top and 0.40 eV below the conduction-band bottom. No negative state was found to be stable in the gap (though the crossing (0/−1) lies only 0.23 eV inside the conduction band).", "Counting from the valence-band top, the study from r²SCAN's energies, in the same gap, has (+1/0) at 1.44 eV.", "At a charge of +1, it has 4 As at 2.59 Å, where Al had 4 As at 2.45 Å. At a charge of 0, with one unpaired electron and 54% of the atoms' spin on one Hf, it has 4 As at 2.58 Å, where Al had 4 As at 2.45 Å.", "The defect's own relaxation in HSE06 gained 0.01 eV at +1, 0.00 eV at 0, 0.00 eV at −1, 0.01 eV at −2 and 0.01 eV at −3.", "At a charge of 0 the defect can capture a hole from the valence-band top, which frees 1.45 eV. The atoms then move, by 1.3 amu^½ Å in mass-weighted distance, and give 0.09 eV to phonons, so the emission peaks at 1.36 eV. Of that relaxation, 0.04 eV is the correction for the cell's size, mostly for the ions' polarisation beyond it. The motion and its forces are only those within the cell. They relax too little within the cell for the phonons' energy to be told from noise, but by a classical estimate the band is 0.16 eV wide at half its height at 300 K. As it came, that energy is 29 meV, for a Huang–Rhys factor of 3.1, which is only for information. The two states' parabolas cross 5.3 eV up, which is the classical barrier to capture without light. Any error in HSE06's gap passes into these energies. This isn't the light of a transition within Hf's own d or f shells, which wasn't calculated. With so little relaxation the barrier can't be told from noise either. This hybrid's light, as it's calculated here, wasn't checked against measurement.", "Where Hf has a partly filled d or f shell, its levels are less sure, since its starting structures and spins come from semilocal functionals, and a hybrid too can misplace such a shell."], "on DD-RSH-CAM": ["Our DFT code then relaxed the perfect cell and six of the defect's structures in DD-RSH-CAM, on the same lattice. The perfect cell's atoms moved by up to 0.01 Å, which gained 0.01 eV, and the defect's structures were given the same moves beforehand. The valence-band top and the gap of 2.01 eV are DD-RSH-CAM's by our DFT code for the crystal's own cell, whose atoms were relaxed likewise, but on a k-mesh and with its symmetry kept. That narrowed the gap by 0.01 eV. DD-RSH-CAM's share of exact exchange falls from 100% at short range to 10% at long range, which is the inverse of the crystal's electronic permittivity, and is half way between at 0.4 Å.", "At each structure's end our DFT code searched for a lower electronic state, with the net spin free. The atoms were held in that search, so it can miss a state that is lower only once they have moved. For the states that count it found none more than 0.03 eV lower.", "With r²SCAN, VASP also relaxed the states that are stable or nearly so in a larger supercell, of 96 atoms whose images lie 13.9 Å apart, and corrected them likewise. That changed their energies by +0.06 eV at +1 and +0.07 eV at 0. In that cell they and the perfect crystal were last relaxed with four k-points in place of one, which by itself changed their energies by up to 0.07 eV, except that a state with a trapped or a widely spread carrier kept one, and takes that change from a state without it. One more state was run in that cell, but at a charge of −1, a carrier that was held in the first cell didn't stay localised there by our test, which can be too strict, so its energy is less sure. DD-RSH-CAM wasn't run in that cell, and its energies at those charges are given the same changes. Any other charge takes the change of the nearest one that was repeated without a trapped carrier. Where its own electron is spread and not trapped, that state takes the change of the one without it.", "As the Fermi level rises through the gap, the defect's charge goes from +1 to 0. (+1/0) lies 1.50 eV above the valence-band top and 0.51 eV below the conduction-band bottom. No negative state was found to be stable in the gap (though the crossing (0/−1) lies only 0.08 eV inside the conduction band).", "Counting from the valence-band top, the study from r²SCAN's energies, in HSE06's gap of 1.8 eV, has (+1/0) at 1.44 eV. That puts (+1/0) 0.40 eV below HSE06's conduction-band bottom.", "At a charge of +1, it has 4 As at 2.58 Å, where Al had 4 As at 2.45 Å. At a charge of 0, with one unpaired electron and 53% of the atoms' spin on one Hf, it has 4 As at 2.59 Å, where Al had 4 As at 2.45 Å.", "The defect's own relaxation in DD-RSH-CAM gained 0.01 eV at +1, 0.00 eV at 0, 0.01 eV at −1, 0.01 eV at −2 and 0.01 eV at −3.", "At a charge of 0 the defect can capture a hole from the valence-band top, which frees 1.50 eV. The atoms then move, by 1.3 amu^½ Å in mass-weighted distance, and give 0.09 eV to phonons, so the emission peaks at 1.41 eV. Of that relaxation, 0.04 eV is the correction for the cell's size, mostly for the ions' polarisation beyond it. The motion and its forces are only those within the cell. They relax too little within the cell for the phonons' energy to be told from noise, but by a classical estimate the band is 0.16 eV wide at half its height at 300 K. As it came, that energy is 29 meV, for a Huang–Rhys factor of 3.1, which is only for information. The two states' parabolas cross 5.5 eV up, which is the classical barrier to capture without light. Any error in DD-RSH-CAM's gap passes into these energies. This isn't the light of a transition within Hf's own d or f shells, which wasn't calculated. With so little relaxation the barrier can't be told from noise either. This hybrid's light, as it's calculated here, wasn't checked against measurement.", "Where Hf has a partly filled d or f shell, its levels are less sure, since its starting structures and spins come from semilocal functionals, and a hybrid too can misplace such a shell."]}, "run_times": ["HSE06 single point, with a search for lower states, in our DFT code, 2 runs (48 atoms): 100 to 140 s each on 8 vCPUs (AMD EPYC).", "HSE06 relaxation, with a search for lower states, in our DFT code, 7 runs (48 atoms): 65 to 910 s each on 8 vCPUs (AMD EPYC, Intel Xeon).", "HSE06 band edges of the host in our DFT code (4 atoms): 5 s on 16 vCPUs (AMD EPYC).", "HSE06 relaxation of the host's own cell in our DFT code (4 atoms): 9 s on 8 vCPUs (AMD EPYC).", "HSE06 band edges of the host in our DFT code (4 atoms): 15 s on 8 vCPUs (Intel Xeon).", "DD-RSH-CAM single point, with a search for lower states, in our DFT code, 2 runs (48 atoms): 96 to 183 s each on 8 vCPUs (AMD EPYC, Intel Xeon).", "DD-RSH-CAM relaxation, with a search for lower states, in our DFT code, 7 runs (48 atoms): 120 to 2,234 s each on 8 vCPUs (AMD EPYC, Intel Xeon).", "DD-RSH-CAM band edges of the host in our DFT code (4 atoms): 6 s on 16 vCPUs (AMD EPYC).", "DD-RSH-CAM relaxation of the host's own cell in our DFT code (4 atoms): 11 s on 8 vCPUs (AMD EPYC).", "DD-RSH-CAM band edges of the host in our DFT code (4 atoms): 22 s on 8 vCPUs (Intel Xeon).", "HSE06 single point of a reference in our DFT code, 2 runs (1 to 2 atoms): 11 to 21 s each on 8 vCPUs (AMD EPYC).", "r²SCAN single point, with a search for lower states, in our DFT code, 3 runs (48 atoms): 27 to 116 s each on 8 vCPUs (AMD EPYC, Intel Xeon).", "r²SCAN single point of a reference in our DFT code, 2 runs (1 to 2 atoms): 2 to 5 s each on 8 vCPUs (AMD EPYC).", "G₀W₀ of the host in our DFT code (4 atoms): 7 s on 16 vCPUs (AMD EPYC).", "G₀W₀ of a doped supercell in our DFT code (48 atoms): 44 s on 16 vCPUs (AMD EPYC)."]}